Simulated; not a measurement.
{"formula": "Mg4Rh3Au", "space_group": "R-3m", "property": "relaxed structure and formation energy", "method": {"name": "r²SCAN", "program": "dft", "known_error": "On alloys and other crystals with few anions or none in our tests, it missed measured formation enthalpies by 0.05 eV per atom and volumes by 1.5% on average. Its competing phases and elements may have used one too. Put on one zero, their energies agreed within 0.13 meV per atom in nine of ten, but about one magnetic run in fifty ended in another state."}, "notes": ["A learned potential took the relaxation's first steps, and DFT finished it. No distortion of lower symmetry was looked for, except any that an order of spins or orbitals brings, so the crystal may be unstable against one.", "The values with spin–orbit coupling rest on a further run, with no atom moved. All the others leave it out.", "The hull is built from a list of measured and predicted phases of these elements, in the same method. Most of those were relaxed by a learned potential and then loosely by DFT, which in a few left the potential's cell as it was.", "In our tests the cohesive energies of 22 transition metals missed by 0.4 eV per atom on average, and a compound carries its elements' errors in proportion.", "The states at the Fermi level are averaged over about 0.1 eV.", "A label such as Mg1 counts that element's sites, in the structure's order.", "The formation energy is relative to hcp Mg, fcc Rh and fcc Au.", "Our list of phases has no other structure of this formula, so none was compared."], "values": {"formation_energy_eV_per_atom": -0.549, "energy_above_hull_meV_per_atom": 0, "cohesive_energy_eV_per_atom": 3.87, "band_gap_eV": 0.0, "states_at_fermi_level_per_eV_per_atom": 0.37, "unenhanced_sommerfeld_coefficient_mJ_per_K2_per_mol_of_atoms": 0.88, "density_g_per_cm3": 8.24, "volume_Å3_per_atom": 15.19, "magnetic_order": "none", "formation_energy_with_spin_orbit_eV_per_atom": -0.553, "band_gap_with_spin_orbit_eV": 0.0, "states_at_fermi_level_with_spin_orbit_per_eV_per_atom": 0.37, "dimensions_of_bonding": 3, "is_polar": false, "nearest_neighbours_Å": {"Mg–Rh": 2.63, "Mg–Au": 2.73}, "neighbours": {"Mg1": "5 Rh (1 at 2.63, 3 at 2.67 and 1 at 2.73 Å), 3 Au at 2.73 Å and 6 Mg (3 at 3.12 and 3 at 3.21 Å)", "Mg2": "7 Rh (1 at 2.67, 3 at 2.68 and 3 at 2.74 Å), 1 Au at 2.77 Å and 6 Mg (3 at 3.04 and 3 at 3.12 Å)", "Rh1": "8 Mg (2 at 2.63 and 6 at 2.68 Å) and 6 Rh at 3.15 Å", "Rh2": "8 Mg (4 at 2.67, 1 at 2.73 and 3 at 2.74 Å), 3 Au at 3.10 Å and 3 Rh at 3.15 Å", "Au": "8 Mg (6 at 2.73 and 2 at 2.77 Å) and 6 Rh at 3.10 Å"}, "lowest_mixture_of_other_formulas": [{"formula": "Mg3Rh2Au", "space_group": "Cmmm", "share_of_atoms": 0.5, "formation_energy_eV_per_atom": -0.576, "structure_is_from": "Alexandria"}, {"formula": "Mg6Rh5Au", "space_group": "Cmmm", "share_of_atoms": 0.5, "formation_energy_eV_per_atom": -0.522, "structure_is_from": "Alexandria"}], "energy_above_that_mixture_meV_per_atom": 0}, "structure": {"cell": {"a": 4.417, "c": 21.583}, "sites": [["Mg", "6c", 0, 0, 0.1217], ["Mg", "6c", 0, 0, 0.3718], ["Rh", "3a", 0, 0, 0], ["Rh", "6c", 0, 0, 0.248], ["Au", "3b", 0, 0, 0.5]], "relaxed_in": "r²SCAN", "before_relaxation": {"source": "a calculated one from the Alexandria database", "space_group": "R-3m", "cell": {"a": 4.456, "c": 21.827}, "sites": [["Mg", "6c", 0, 0, 0.1216], ["Mg", "6c", 0, 0, 0.3717], ["Rh", "3a", 0, 0, 0], ["Rh", "6c", 0, 0, 0.2481], ["Au", "3b", 0, 0, 0.5]]}}, "notes_on_the_results": {"notes": ["The relaxed crystal is itself among the listed phases, one from Alexandria.", "No lower state came from starting with parallel spins."]}, "run_times": {"relaxation_and_ground_state": ["The learned potential PET-MAD, first guess at the structure, which DFT may not use (8 atoms): 12 s on 4 vCPUs (AMD EPYC).", "r²SCAN single point, 5 runs (8 atoms): from 8 s (256 k-points, light settings) to 15 s (864 k-points) on 4 vCPUs (AMD EPYC), summing to 55 s.", "r²SCAN relaxation (8 atoms, 338 k-points, 5 steps): 14 s on 4 vCPUs (AMD EPYC).", "r²SCAN single point with band energies (8 atoms, 392 k-points, bands at 180 k-points): 26 s on 4 vCPUs (AMD EPYC).", "r²SCAN single point with density of states (8 atoms, 196 k-points, 1,568-point k-mesh for the density of states): 15 s on 4 vCPUs (AMD EPYC).", "r²SCAN+SOC single point with density of states (8 atoms, 196 k-points, 1,568-point k-mesh for the density of states): 12 s on 16 vCPUs (AMD EPYC).", "Together these used 11 vCPU-minutes."]}}